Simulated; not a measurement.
{"formula": "VPd3", "space_group": "Pm-3m", "property": "altermagnetism and spin splitting", "method": {"name": "r²SCAN", "program": "dft", "known_error": "Its classing of a given order agreed with a second analysis for all 137 antiferromagnets in our tests, so it is as sure as the calculated order and structure."}, "notes": ["In the calculated order, spins are opposed in all of the V–V pairs at 3.88 Å and in none at 5.49 Å. The real crystal's pattern can be another.", "The remaining notes are on the crystal's structure and ground state.", "r²SCAN can give a metal moments that are too large, or that the real one lacks, and can choose the wrong order."], "structure": {"cell": {"a": 3.879}, "sites": [["V", "1a", 0, 0, 0], ["Pd", "3c", 0, 0.5, 0.5]], "relaxed_in": "r²SCAN", "starting_structure": "a calculated one from the Materials Project"}, "values": {"is_altermagnet": false, "largest_spin_moment_within_a_sphere_μB": 1.95}, "ground_state": {"method": "r²SCAN", "program": "dft", "energy_above_hull_meV_per_atom": 0, "magnetic_order": "antiferromagnetic"}, "notes_on_the_results": {"notes": ["It isn't an altermagnet, since a translation takes one spin's atoms to the other's, which makes the two spins' bands the same at every k-point. None of the orders that were searched is one."]}}